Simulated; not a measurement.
{"material": "β-Al₀.₂₅Ga₁.₇₅O₃/β-Al₀.₇₅In₀.₂₅GaO₃ on β-Ga₂O₃(−201)", "family": "junctions of β-Ga₂O₃'s alloys", "design": {"substrate": "beta-Ga2O3", "face": "-201", "first": "beta-Al0.25Ga1.75O3", "second": "beta-Al0.75In0.25GaO3"}, "junction": "β-Al₀.₂₅Ga₁.₇₅O₃/β-Al₀.₇₅In₀.₂₅GaO₃ on β-Ga₂O₃(−201)", "structure": "β-gallia", "substrate": "β-Ga₂O₃", "face": "(−201)", "method": {"program": "dft", "version": "0.2.0 for most permittivities and relaxations of superlattices", "settings": "PAW at 520 eV. Each layer is relaxed in r²SCAN as a strained bulk crystal. Its band edges are those of a dielectric-dependent hybrid, which is PBE0 with its share of exact exchange set once to the inverse of the layer's electronic permittivity in r²SCAN. r²SCAN adds the shifts from a finer k-mesh and from spin–orbit coupling. The potentials at the atoms of an r²SCAN superlattice line up the two layers, whose middles are held while the interfaces relax, and the barriers are the mean of its two interfaces'."}, "check_against_measurements": {"summary": "The barrier for electrons was compared with 10 measured junctions of β-(Al,Ga)₂O₃ on β-Ga₂O₃ (Bhuiyan et al., 2020, 2021 and 2023; Wakabayashi et al., 2018), each a valence offset from photoemission plus measured gaps, with up to 52% Al, which was rounded to eighths. Its mean error was 0.07 eV in a value and 0.12 eV in a change between two junctions, but nine of the ten come from one laboratory and are uncertain by 0.15 to 0.2 eV, and four are on (100), which isn't offered here since its calculated value depends by up to 0.2 eV on where the alloy's cell is cut. The barrier for holes, on which the type of alignment rests, failed its check, and the face's effect, alloys with In or more Al, other substrates and the gaps are unchecked.", "properties": {"barrier for electrons": {"bar": "met", "least_change_taken_as_resolved": "0.2 eV"}}, "failed": {"barrier for holes": "an error in a change of 0.133 eV, against a bar of 0.06 and 0.125 for predicting no change"}}, "warnings": "An alloy is one small ordered cell, the interfaces are undoped, and the atoms don't vibrate. Whether a layer could be grown, or would relax its strain, separate or take another structure, is untested.", "definitions": "The barrier for electrons is the second layer's conduction edge less the first's, and that for holes is the first's valence edge less the second's. Of the four methods, the last is the result, and the only one that the check against measurements speaks of. The substrate only sets the lattice in the plane. Strain is positive under tension, against a lattice that in an alloy is interpolated linearly between calculated ones.", "barriers_from_the_first_layer_into_the_second_eV": {"r²SCAN": {"electrons": 0.363, "holes": -0.194}, "HSE06": {"electrons": 0.321, "holes": -0.187}, "dielectric-dependent hybrid": {"electrons": 0.373, "holes": -0.093}, "that hybrid with spin–orbit coupling": {"electrons": 0.373, "holes": -0.093}}, "calculated_alignment": "between straddling and staggered, as one barrier is under 0.1 eV", "layers": [{"material": "β-Al₀.₂₅Ga₁.₇₅O₃", "is_an_ordered_model_of_an_alloy": true, "strains_along_the_cell_vectors_in_the_plane_percent": [0.47, 0.53], "principal_strains_in_the_plane_percent": [0.47, 0.53], "strain_along_the_growth_percent": -0.39, "mean_bonds_A": {"Al–O": 1.949, "Ga–O": 1.999, "Ga–O in tetrahedra": 1.846}, "electronic_permittivity_r2scan": 3.67, "share_of_exact_exchange": 0.272, "orbitals_of_the_edges_r2scan": {"valence": {"O 2p": 0.984, "Ga 3d": 0.011}, "conduction": {"O 2s": 0.313, "O 2p": 0.026, "Al 3s": 0.04, "Ga 4s": 0.609, "Ga 4p": 0.011}}, "gap_eV": {"r²SCAN": 3.155, "HSE06": 4.294, "dielectric-dependent hybrid": 5.246, "that hybrid with spin–orbit coupling": 5.247}, "structure_before_relaxing_A": {"symbols": ["O", "O", "O", "O", "O", "O", "O", "O", "O", "O", "O", "O", "Al", "Ga", "Ga", "Ga", "Ga", "Ga", "Ga", "Ga"], "cell": [[14.736743, 0.0, 0.0], [0.0, 3.039, 0.0], [3.402257, 0.0, 4.657351]], "positions": [[3.287746, 0.0, 1.010645], [10.656118, 1.5195, 1.010645], [13.053677, 0.0, 1.024617], [5.685306, 1.5195, 1.024617], [8.211023, 0.0, 1.234198], [15.579395, 1.5195, 1.234198], [9.927978, 0.0, 3.423153], [2.559606, 1.5195, 3.423153], [5.085323, 0.0, 3.632734], [12.453695, 1.5195, 3.632734], [14.851254, 0.0, 3.646706], [7.482883, 1.5195, 3.646706], [5.030906, 0.0, 0.027944], [12.399278, 1.5195, 0.027944], [13.108094, 0.0, 4.629407], [5.739723, 1.5195, 4.629407], [14.720306, 0.0, 1.79308], [7.351934, 1.5195, 1.79308], [3.418695, 0.0, 2.864271], [10.787067, 1.5195, 2.864271]]}, "structure_after_relaxing_A": {"symbols": ["O", "O", "O", "O", "O", "O", "O", "O", "O", "O", "O", "O", "Al", "Ga", "Ga", "Ga", "Ga", "Ga", "Ga", "Ga"], "cell": [[14.736743, 0.0, 0.0], [0.0, 3.039, 0.0], [3.432962, 0.0, 4.652883]], "positions": [[3.368711, 0.0, 0.991434], [10.654506, 1.5195, 1.024085], [13.08203, 0.0, 1.016661], [5.683119, 1.5195, 0.95898], [8.193188, -0.0, 1.232656], [15.615507, 1.5195, 1.220274], [9.892253, -0.0, 3.465422], [2.59702, 1.5195, 3.422], [5.134823, 0.0, 3.61963], [12.437249, 1.5195, 3.636368], [14.863628, -0.0, 3.646356], [7.541167, 1.5195, 3.656634], [5.032664, 0.0, 0.010195], [12.402279, 1.5195, 0.020639], [13.109894, -0.0, 4.644942], [5.801501, 1.5195, 4.635885], [14.74413, 0.0, 1.785835], [7.320147, 1.5195, 1.794078], [3.464988, 0.0, 2.856293], [10.758251, 1.5195, 2.89046]]}}, {"material": "β-Al₀.₇₅In₀.₂₅GaO₃", "is_an_ordered_model_of_an_alloy": true, "strains_along_the_cell_vectors_in_the_plane_percent": [-0.35, 0.07], "principal_strains_in_the_plane_percent": [-0.35, 0.07], "strain_along_the_growth_percent": 0.08, "mean_bonds_A": {"In–O": 2.132, "Al–O": 1.95, "Ga–O in tetrahedra": 1.846}, "electronic_permittivity_r2scan": 3.5, "share_of_exact_exchange": 0.286, "orbitals_of_the_edges_r2scan": {"valence": {"O 2p": 0.982, "Ga 3d": 0.009}, "conduction": {"O 2s": 0.293, "O 2p": 0.071, "In 5s": 0.152, "Al 3s": 0.124, "Ga 4s": 0.344, "Ga 4p": 0.009}}, "gap_eV": {"r²SCAN": 3.323, "HSE06": 4.428, "dielectric-dependent hybrid": 5.526, "that hybrid with spin–orbit coupling": 5.527}, "structure_before_relaxing_A": {"symbols": ["O", "O", "O", "O", "O", "O", "O", "O", "O", "O", "O", "O", "In", "Al", "Al", "Al", "Ga", "Ga", "Ga", "Ga"], "cell": [[14.736743, 0.0, 0.0], [0.0, 3.039, 0.0], [3.422588, 0.0, 4.676211]], "positions": [[3.292158, 0.0, 1.014738], [10.66053, 1.5195, 1.014738], [13.05815, 0.0, 1.028766], [5.689778, 1.5195, 1.028766], [8.216411, 0.0, 1.239196], [15.584782, 1.5195, 1.239196], [9.942921, 0.0, 3.437015], [2.574549, 1.5195, 3.437015], [5.101181, 0.0, 3.647445], [12.469553, 1.5195, 3.647445], [14.867173, 0.0, 3.661473], [7.498801, 1.5195, 3.661473], [5.031028, 0.0, 0.028057], [12.3994, 1.5195, 0.028057], [13.128303, 0.0, 4.648154], [5.759931, 1.5195, 4.648154], [14.728133, 0.0, 1.800341], [7.359761, 1.5195, 1.800341], [3.431198, 0.0, 2.87587], [10.79957, 1.5195, 2.87587]]}, "structure_after_relaxing_A": {"symbols": ["O", "O", "O", "O", "O", "O", "O", "O", "O", "O", "O", "O", "In", "Al", "Al", "Al", "Ga", "Ga", "Ga", "Ga"], "cell": [[14.736743, 0.0, 0.0], [0.0, 3.039, 0.0], [3.466158, 0.0, 4.676155]], "positions": [[3.111278, 0.0, 1.039505], [10.739568, 1.5195, 0.947756], [13.016521, 0.0, 0.985783], [5.78249, 1.5195, 1.181574], [8.375839, 0.0, 1.210131], [15.530991, 1.5195, 1.225555], [10.169881, 0.0, 3.357777], [2.509757, 1.5195, 3.48436], [4.998786, 0.0, 3.752545], [12.622782, 1.5195, 3.706159], [14.904583, 0.0, 3.676283], [7.354487, 1.5195, 3.623778], [5.032727, 0.0, -0.010642], [12.382154, 1.5195, -0.012887], [13.26635, 0.0, 4.659876], [5.660214, 1.5195, 4.67245], [14.67696, 0.0, 1.803752], [7.489216, 1.5195, 1.767479], [3.36806, 0.0, 2.897434], [11.036377, 1.5195, 2.792878]]}}], "superlattice": {"thicknesses_A": {"β-Al₀.₂₅Ga₁.₇₅O₃": 14.0, "β-Al₀.₇₅In₀.₂₅GaO₃": 14.0}, "atoms_held": [1, 4, 7, 10, 13, 16, 19, 22, 25, 28, 31, 34, 37, 40, 43, 46, 49, 52, 55, 58, 61, 64, 67, 70, 73, 76, 79, 82, 85, 88, 91, 94, 97, 100, 103, 106, 109, 112, 115, 118], "structure_before_relaxing_A": {"symbols": ["O", "O", "O", "O", "O", "O", "O", "O", "O", "O", "O", "O", "O", "O", "O", "O", "O", "O", "O", "O", "O", "O", "O", "O", "O", "O", "O", "O", "O", "O", "O", "O", "O", "O", "O", "O", "Al", "Al", "Al", "Ga", "Ga", "Ga", "Ga", "Ga", "Ga", "Ga", "Ga", "Ga", "Ga", "Ga", "Ga", "Ga", "Ga", "Ga", "Ga", "Ga", "Ga", "Ga", "Ga", "Ga", "O", "O", "O", "O", "O", "O", "O", "O", "O", "O", "O", "O", "O", "O", "O", "O", "O", "O", "O", "O", "O", "O", "O", "O", "O", "O", "O", "O", "O", "O", "O", "O", "O", "O", "O", "O", "In", "In", "In", "Al", "Al", "Al", "Al", "Al", "Al", "Al", "Al", "Al", "Ga", "Ga", "Ga", "Ga", "Ga", "Ga", "Ga", "Ga", "Ga", "Ga", "Ga", "Ga"], "cell": [[14.736743, 0.0, 0.0], [0.0, 3.039, 0.0], [5.960617, 0.0, 27.987114]], "positions": [[3.368711, 0.0, 0.991434], [6.801673, 0.0, 5.644317], [10.234635, 0.0, 10.2972], [10.654506, 1.5195, 1.024085], [14.087468, 1.5195, 5.676968], [2.783687, 1.5195, 10.329851], [13.08203, 0.0, 1.016661], [1.778249, 0.0, 5.669544], [5.211211, 0.0, 10.322427], [5.683119, 1.5195, 0.95898], [9.116081, 1.5195, 5.611863], [12.549043, 1.5195, 10.264746], [8.193188, 0.0, 1.232656], [11.62615, 0.0, 5.885539], [15.059112, 0.0, 10.538422], [0.878764, 1.5195, 1.220274], [4.311726, 1.5195, 5.873157], [7.744688, 1.5195, 10.52604], [9.892253, 0.0, 3.465422], [13.325215, 0.0, 8.118305], [16.758177, 0.0, 12.771188], [2.59702, 1.5195, 3.422], [6.029982, 1.5195, 8.074883], [9.462944, 1.5195, 12.727766], [5.134823, 0.0, 3.61963], [8.567785, 0.0, 8.272513], [12.000747, 0.0, 12.925396], [12.437249, 1.5195, 3.636368], [15.870211, 1.5195, 8.289251], [4.56643, 1.5195, 12.942134], [14.863628, 0.0, 3.646356], [3.559847, 0.0, 8.299239], [6.992809, 0.0, 12.952122], [7.541167, 1.5195, 3.656634], [10.974129, 1.5195, 8.309517], [14.407091, 1.5195, 12.9624], [5.032664, 0.0, 0.010195], [8.465626, 0.0, 4.663078], [11.898588, 0.0, 9.315961], [12.402279, 1.5195, 0.020639], [1.098498, 1.5195, 4.673522], [4.53146, 1.5195, 9.326405], [13.109894, 0.0, 4.644942], [16.542856, 0.0, 9.297825], [5.239075, 0.0, 13.950708], [5.801501, 1.5195, 4.635885], [9.234463, 1.5195, 9.288768], [12.667425, 1.5195, 13.941651], [14.74413, 0.0, 1.785835], [3.440349, 0.0, 6.438718], [6.873311, 0.0, 11.091601], [7.320147, 1.5195, 1.794078], [10.753109, 1.5195, 6.446961], [14.186071, 1.5195, 11.099844], [3.464988, 0.0, 2.856293], [6.89795, 0.0, 7.509176], [10.330912, 0.0, 12.162059], [10.758251, 1.5195, 2.89046], [14.191213, 1.5195, 7.543343], [2.887432, 1.5195, 12.196226], [13.410163, 0.0, 14.998154], [16.876321, 0.0, 19.674309], [5.605736, 0.0, 24.350464], [6.30171, 1.5195, 14.906405], [9.767868, 1.5195, 19.58256], [13.234026, 1.5195, 24.258715], [8.578663, 0.0, 14.944432], [12.044821, 0.0, 19.620587], [15.510979, 0.0, 24.296742], [16.081375, 1.5195, 15.140223], [4.81079, 1.5195, 19.816378], [8.276948, 1.5195, 24.492533], [3.937981, 0.0, 15.16878], [7.404139, 0.0, 19.844935], [10.870297, 0.0, 24.52109], [11.093133, 1.5195, 15.184204], [14.559291, 1.5195, 19.860359], [18.025449, 1.5195, 24.536514], [5.732023, 0.0, 17.316426], [9.198181, 0.0, 21.992581], [12.664339, 0.0, 26.668736], [12.808642, 1.5195, 17.443009], [16.2748, 1.5195, 22.119164], [19.740958, 1.5195, 26.795319], [15.297671, 0.0, 17.711194], [18.763829, 0.0, 22.387349], [7.493244, 0.0, 27.063504], [8.184924, 1.5195, 17.664808], [11.651082, 1.5195, 22.340963], [15.11724, 1.5195, 27.017118], [10.466725, 0.0, 17.634932], [13.932883, 0.0, 22.311087], [17.399041, 0.0, 26.987242], [17.653372, 1.5195, 17.582427], [6.382787, 1.5195, 22.258582], [9.848945, 1.5195, 26.934737], [15.331612, 0.0, 13.948007], [4.061027, 0.0, 18.624162], [7.527185, 0.0, 23.300317], [7.944296, 1.5195, 13.945762], [11.410454, 1.5195, 18.621917], [14.876612, 1.5195, 23.298072], [8.828492, 0.0, 18.618525], [12.29465, 0.0, 23.29468], [15.760808, 0.0, 27.970835], [15.959099, 1.5195, 18.631099], [19.425257, 1.5195, 23.307254], [8.154672, 1.5195, 27.983409], [10.239102, 0.0, 15.762401], [13.70526, 0.0, 20.438556], [17.171418, 0.0, 25.114711], [17.788101, 1.5195, 15.726128], [6.517516, 1.5195, 20.402283], [9.983674, 1.5195, 25.078438], [13.666945, 0.0, 16.856083], [17.133103, 0.0, 21.532238], [5.862518, 0.0, 26.208393], [6.598519, 1.5195, 16.751527], [10.064677, 1.5195, 21.427682], [13.530835, 1.5195, 26.103837]]}, "structure_after_relaxing_A": {"symbols": ["O", "O", "O", "O", "O", "O", "O", "O", "O", "O", "O", "O", "O", "O", "O", "O", "O", "O", "O", "O", "O", "O", "O", "O", "O", "O", "O", "O", "O", "O", "O", "O", "O", "O", "O", "O", "Al", "Al", "Al", "Ga", "Ga", "Ga", "Ga", "Ga", "Ga", "Ga", "Ga", "Ga", "Ga", "Ga", "Ga", "Ga", "Ga", "Ga", "Ga", "Ga", "Ga", "Ga", "Ga", "Ga", "O", "O", "O", "O", "O", "O", "O", "O", "O", "O", "O", "O", "O", "O", "O", "O", "O", "O", "O", "O", "O", "O", "O", "O", "O", "O", "O", "O", "O", "O", "O", "O", "O", "O", "O", "O", "In", "In", "In", "Al", "Al", "Al", "Al", "Al", "Al", "Al", "Al", "Al", "Ga", "Ga", "Ga", "Ga", "Ga", "Ga", "Ga", "Ga", "Ga", "Ga", "Ga", "Ga"], "cell": [[14.736743, 0.0, 0.0], [0.0, 3.039, 0.0], [5.960617, 0.0, 27.987114]], "positions": [[3.32634, 0.0, 0.947244], [6.801673, 0.0, 5.644317], [10.216079, -0.0, 10.299591], [10.594986, 1.5195, 1.003193], [14.087468, 1.5195, 5.676968], [2.804284, 1.5195, 10.278427], [13.0628, -0.0, 1.021407], [1.778249, 0.0, 5.669544], [5.194803, -0.0, 10.339839], [5.696687, 1.5195, 0.950201], [9.116081, 1.5195, 5.611863], [12.521017, 1.5195, 10.237312], [8.234725, 0.0, 1.188594], [11.62615, 0.0, 5.885539], [15.075102, -0.0, 10.560249], [0.919398, 1.5195, 1.188338], [4.311726, 1.5195, 5.873157], [7.729238, 1.5195, 10.506058], [9.886692, 0.0, 3.461754], [13.325215, 0.0, 8.118305], [17.013825, 0.0, 12.681241], [2.596311, 1.5195, 3.41634], [6.029982, 1.5195, 8.074883], [9.395972, 1.5195, 12.739539], [5.114818, 0.0, 3.607591], [8.567785, 0.0, 8.272513], [11.886638, -0.0, 12.96818], [12.419249, 1.5195, 3.634448], [15.870211, 1.5195, 8.289251], [4.734095, 1.5195, 12.934028], [14.86049, 0.0, 3.625735], [3.559847, 0.0, 8.299239], [7.100406, 0.0, 12.945538], [7.537769, 1.5195, 3.637854], [10.974129, 1.5195, 8.309517], [14.211677, 1.5195, 12.886003], [5.023213, -0.0, 0.010731], [8.465626, 0.0, 4.663078], [11.877277, 0.0, 9.294769], [12.356166, 1.5195, 0.023152], [1.098498, 1.5195, 4.673522], [4.536199, 1.5195, 9.292079], [13.107612, 0.0, 4.623506], [16.542856, 0.0, 9.297825], [5.367661, 0.0, 13.95645], [5.790326, 1.5195, 4.610423], [9.234463, 1.5195, 9.288768], [12.518155, 1.5195, 13.993838], [14.762463, 0.0, 1.744258], [3.440349, 0.0, 6.438718], [6.87152, -0.0, 11.095087], [7.355019, 1.5195, 1.761688], [10.753109, 1.5195, 6.446961], [14.152279, 1.5195, 11.034414], [3.445753, 0.0, 2.817712], [6.89795, 0.0, 7.509176], [10.256364, -0.0, 12.164615], [10.745307, 1.5195, 2.869581], [14.191213, 1.5195, 7.543343], [3.108834, 1.5195, 12.102358], [13.44856, -0.0, 15.045854], [16.876321, 0.0, 19.674309], [5.625599, 0.0, 24.349811], [6.363306, 1.5195, 14.92749], [9.767868, 1.5195, 19.58256], [13.218415, 1.5195, 24.309], [8.606855, 0.0, 14.933035], [12.044821, 0.0, 19.620587], [15.526163, 0.0, 24.278395], [16.042439, 1.5195, 15.151174], [4.81079, 1.5195, 19.816378], [8.309359, 1.5195, 24.522651], [3.888948, -0.0, 15.220766], [7.404139, 0.0, 19.844935], [10.862812, 0.0, 24.501012], [11.055474, 1.5195, 15.224941], [14.559291, 1.5195, 19.860359], [18.03885, 1.5195, 24.555427], [5.7365, -0.0, 17.321945], [9.198181, 0.0, 21.992581], [12.41581, -0.0, 26.767554], [12.810074, 1.5195, 17.451686], [16.2748, 1.5195, 22.119164], [19.810656, 1.5195, 26.784327], [15.315006, -0.0, 17.726504], [18.763829, 0.0, 22.387349], [7.60515, 0.0, 27.031157], [8.202155, 1.5195, 17.664736], [11.651082, 1.5195, 22.340963], [14.95948, 1.5195, 27.02668], [10.470943, -0.0, 17.656619], [13.932883, 0.0, 22.311087], [17.286845, -0.0, 26.994643], [17.644696, 1.5195, 17.604827], [6.382787, 1.5195, 22.258582], [10.033591, 1.5195, 27.004247], [15.327541, 0.0, 13.934427], [4.061027, 0.0, 18.624162], [7.547285, -0.0, 23.321303], [7.996778, 1.5195, 13.94271], [11.410454, 1.5195, 18.621917], [14.880746, 1.5195, 23.330002], [8.833759, -0.0, 18.639418], [12.29465, 0.0, 23.29468], [15.626817, -0.0, 27.973278], [15.969519, 1.5195, 18.655145], [19.425257, 1.5195, 23.307254], [8.303387, 1.5195, 27.93184], [10.221138, -0.0, 15.806667], [13.70526, 0.0, 20.438556], [17.168161, -0.0, 25.114443], [17.7354, 1.5195, 15.756212], [6.517516, 1.5195, 20.402283], [10.023717, 1.5195, 25.133434], [13.686353, -0.0, 16.896985], [17.133103, 0.0, 21.532238], [5.937617, 0.0, 26.205902], [6.607688, 1.5195, 16.774321], [10.064677, 1.5195, 21.427682], [13.318202, 1.5195, 26.196528]]}}, "run_times": ["r²SCAN relaxation of a strained layer in the DFT code, 2 runs (20 atoms): 32 to 77 s each on 16 vCPUs (AMD EPYC).", "r²SCAN bands and permittivity of a strained layer in the DFT code, 2 runs (20 atoms): 239 to 299 s each on 16 vCPUs (AMD EPYC).", "r²SCAN, HSE06, dielectric-dependent hybrid and spin–orbit levels of a strained layer in the DFT code, 2 runs (20 atoms): 39 to 43 s each on 16 vCPUs (AMD EPYC).", "r²SCAN relaxation of the superlattice (120 atoms): 86 s on 16 vCPUs (AMD EPYC)."]}